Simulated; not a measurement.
{"formula": "LiNdP4O12", "space_group": "C2/c", "property": "lattice thermal conductivity", "of": {"temperature_K": 600}, "method": {"name": "the phonons' Boltzmann equation with three-phonon, four-phonon and isotope scattering, and wave-like tunnelling between branches, on forces from r²SCAN", "program": "Our DFT code, phono3py 4.13 and FourPhonon 1.3, with our own scripts for the force constants", "known_error": "In our test of r²SCAN near 300 K on 44 crystals that are bonded in three dimensions, it lay typically 13% above single crystals' measured values and 50% above polycrystals', and one in ten was off by a factor of 2."}, "notes": ["The conductivity is a mean over directions, for the perfect lattice as it is at 0 K, whether or not that survives to this temperature.", "The force constants were fitted to the forces in 70 randomly displaced supercells, with Born charges found by perturbation theory in our DFT code with r²SCAN.", "The strongest bonds set the cubic forces' share, which says little of a loosely held atom.", "The carriers' medians are weighted by the heat that each mode carries, and that of the free path needn't be the product of the other two. These medians follow whichever modes still carry the heat, so more scattering can raise them.", "Branches are counted from the lowest at each wavevector.", "The phonons' mesh has 150 wavevectors, and a listed mode's share of the heat is that of all its equivalent wavevectors together. The modes nearest Γ also stand for the longer waves that the mesh misses, so their shares, and those of the lowest frequencies, depend on the mesh. The four-phonon rates are sampled at random, so the lifetime and share of a mode that is scattered mostly that way can be far off.", "Tunnelling between branches is in the conductivity, and is left out of the shares of the heat and of the medians.", "The 4f levels of Nd, which scatter phonons and hold heat in a real crystal, are left out.", "An element's sites are numbered in the order in which the structure lists them.", "Wavevectors q are in the reciprocal axes of the conventional cell.", "Our tests of these vibrations against measurement had no crystal with a partly filled 4f shell in the core.", "The remaining notes are on the crystal's structure and ground state.", "Nd is calculated as trivalent, with its 4f electrons held in the core, so their moment and levels are left out. Its PAW file is pslibrary's, regenerated with an added f projector that was set by agreement with VASP.", "The gap in r²SCAN is usually too narrow, but the 4f levels that are left out, above all Pr's and Tb's, can really lie inside a wide gap, and make the real one narrower still."], "caution": "The crystal's structure or ground state is in some doubt; see the notes after the results.", "values": {"conductivity_W_per_m_K": 1.8, "conductivity_by_axis_W_per_m_K": {"a": 1.8, "b": 1.9, "c": 1.7}, "principal_conductivities_W_per_m_K": [1.7, 1.9, 2.0], "isotopically_pure_conductivity_W_per_m_K": 1.8, "conductivity_in_100_nm_grains_W_per_m_K": 1.6, "conductivity_by_axis_within_one_100_nm_grain_W_per_m_K": {"a": 1.6, "b": 1.7, "c": 1.4}, "frequency_below_which_heat_is_carried_in_100_nm_grains_cm-1": {"50%": 61, "90%": 559}, "percent_of_heat_by_the_lowest_three_branches_in_100_nm_grains": 64, "lattice_thermal_diffusivity_mm2_per_s": 0.67, "isochoric_heat_capacity_MJ_per_m3_K": 2.75, "heat_carriers": {"median_free_path_nm": 14, "median_speed_km_per_s": 3.0, "median_lifetime_ps": 3.9, "percent_of_heat_capacity_that_carries_half_the_heat": 0.48}, "frequency_below_which_heat_is_carried_cm-1": {"50%": 53, "90%": 493}, "percent_of_heat_by_frequency_cm-1": {"0 to 100": 78, "100 to 200": 8, "200 to 300": 1, "300 to 400": 2, "400 to 500": 2, "500 to 600": 2, "600 to 700": 0, "700 to 800": 1, "800 to 900": 0, "900 to 1000": 2, "over 1000": 4}, "percent_of_heat_by_branch": {"1": 22, "2": 26, "3": 22, "4": 4, "5": 2, "6": 1, "7 to 108": 23}, "modes_that_carry_the_most_heat": [{"branch": 1, "at": "q = (0, 0, 1/5)", "equivalent_wavevectors": 2, "frequency_cm-1": 24, "speed_km_per_s": 2.9, "lifetime_ps": 36, "percent_of_heat": 4.7}, {"branch": 2, "at": "q = (1/3, 0, −1/5)", "equivalent_wavevectors": 2, "frequency_cm-1": 22, "speed_km_per_s": 3.0, "lifetime_ps": 35, "percent_of_heat": 4.5}, {"branch": 3, "at": "q = (1/3, 0, 0)", "equivalent_wavevectors": 2, "frequency_cm-1": 51, "speed_km_per_s": 5.6, "lifetime_ps": 8.1, "percent_of_heat": 4.0}, {"branch": 3, "at": "q = (1/3, 0, −1/5)", "equivalent_wavevectors": 2, "frequency_cm-1": 41, "speed_km_per_s": 5.2, "lifetime_ps": 9.0, "percent_of_heat": 3.5}, {"branch": 3, "at": "q = (0, 0, 1/5)", "equivalent_wavevectors": 2, "frequency_cm-1": 47, "speed_km_per_s": 5.2, "lifetime_ps": 7.7, "percent_of_heat": 3.2}, {"branch": 2, "at": "q = (1/3, 1/5, −1/5)", "equivalent_wavevectors": 4, "frequency_cm-1": 44, "speed_km_per_s": 3.9, "lifetime_ps": 6.5, "percent_of_heat": 3.1}, {"branch": 3, "at": "q = (0, 1/5, 0)", "equivalent_wavevectors": 2, "frequency_cm-1": 57, "speed_km_per_s": 5.7, "lifetime_ps": 3.8, "percent_of_heat": 2.5}, {"branch": 3, "at": "q = (1/3, 1/5, −1/5)", "equivalent_wavevectors": 4, "frequency_cm-1": 62, "speed_km_per_s": 5.0, "lifetime_ps": 3.1, "percent_of_heat": 2.4}], "heat_capacity_weighted_anharmonic_linewidth_percent_of_frequency": 3.8, "that_linewidth_without_four_phonon_scattering_percent": 2.5, "cubic_forces_at_classical_thermal_displacements_percent_of_harmonic": 18, "four_phonon_percent_of_heat_carrying_phonons_scattering": 25, "tunnelling_percent_of_conductivity": 29}, "structure": {"cell": {"a": 16.485, "b": 7.066, "c": 9.796, "beta": 126.36}, "sites": [["Li", "4e", 0, 0.2023, 0.25], ["Nd", "4e", 0, 0.7003, 0.25], ["P", "8f", 0.1384, 0.0574, 0.1643], ["P", "8f", 0.1486, 0.3423, 0.5966], ["O", "8f", 0.0655, 0.006, 0.2024], ["O", "8f", 0.0738, 0.4024, 0.4168], ["O", "8f", 0.1144, 0.2207, 0.0502], ["O", "8f", 0.1305, 0.3861, 0.7248], ["O", "8f", 0.1599, 0.1179, 0.5879], ["O", "8f", 0.2438, 0.0864, 0.3454]], "relaxed_in": "r²SCAN", "starting_structure": "a measured one from the Crystallography Open Database"}, "ground_state": {"method": "r²SCAN", "program": "our DFT code", "energy_above_hull_meV_per_atom": 0, "magnetic_order_without_4f_moments": "none"}, "notes_on_the_results": {"notes": ["The direction of the lowest principal value lies 15° from c.", "The conductivity would be 32% higher without four-phonon scattering, and unchanged in the relaxation-time approximation.", "Our own correction for the longest sound waves, which phono3py's mesh samples poorly, gives 13% of the conductivity.", "The grains' walls are taken to scatter every phonon. The conductivity in grains includes 0.54 W/(m K) of tunnelling, which was calculated again with the walls' scattering added to the modes' widths. The values by axis within one grain include tunnelling.", "Tunnelling isn't calculated again for the mean values without four-phonon scattering and with one isotope of each element, but is held at 0.54 W/(m K).", "By the fitted force constants, the lowest optical mode at Γ is 67 cm⁻¹, with 55% of its kinetic energy on Nd, 28% on O and 16% on P; and the lowest mode of the waves that double the cell, at q = (1, 0, 1/2), is 51 cm⁻¹, moving the atoms mostly along b, with 44% of its kinetic energy on O (10% on O6), 28% on Nd and 27% on P (15% on P2 and 12% on P1). A mode can be low because its atoms are heavy, so these shares needn't show which atom is held most loosely.", "A separate calculation of its harmonic spectrum, by frozen waves, found no imaginary mode at its own wavevectors.", "The remaining notes are on the crystal's structure and ground state.", "Learned potentials relaxed some other structures of this formula and put them higher, and DFT didn't calculate them, so one may still be lower."]}, "run_times": {"this_property": ["Drawing of randomly displaced supercells: 6 s on 4 vCPUs (Intel Xeon).", "Our DFT code, r²SCAN single point, 74 runs: from 7 s (108 atoms, 2 k-points) to 46 s (180 atoms, 4 k-points) on 16 vCPUs (AMD EPYC), summing to 24 min.", "Our DFT code, r²SCAN DFPT permittivity and Born charges with their ground state (36 atoms, 24 k-points): 3.5 min on 16 vCPUs (AMD EPYC).", "phono3py and FourPhonon, phonon Boltzmann transport with three-phonon scattering and randomly sampled four-phonon processes, after a fit of force constants to given forces (36 atoms, 150 three-phonon q-points): 13 min on 16 vCPUs (AMD EPYC).", "Together these used 11 vCPU-hours."]}}